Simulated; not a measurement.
{"material": "amorphous Al₄₆Si₂₉B₁₄Ca₁₁ oxide", "family": "silicate glasses and oxynitrides", "design": {"base": "Al", "second": "Si", "second_percent": 29, "third": "B", "third_percent": 14, "fourth": "Ca", "fourth_percent": 11, "nitrogen": 0}, "nominal_atomic_percent": {"Al": 17.76, "B": 5.41, "Ca": 4.25, "O": 61.39, "Si": 11.2}, "method": "One cell of this glass, which learned potentials quenched from the melt and DFT then relaxed. One cell's values scatter about the glass's. Springs kept the hot anions from pairing. So fast a quench leaves more disorder than a real glass has, and the composition may really crystallise or unmix. VASP then calculated the cells in r²SCAN+rVV10 at one k-point, without spin. A cell counts as relaxed if no force is over 0.15 eV/Å. A learned potential proposes how the ions follow a strain or a field, and directions in which it slides are pinned. That can leave one cell's modulus a fifth too high. The moduli are Voigt's averages, an upper bound. Neighbours are counted within 1.32 times the cation's usual distance to its three nearest anions, and their means are over the cations. The mean bond length averages each kind of bond's median. The formation energy is from the elements' crystals and molecules, whose runs had their own cutoff and k-meshes, with no correction. The electrons' responses are plain r²SCAN's. The spectrum is of independent electrons on a finer mesh, with the empty bands raised by HSE06's shift. Tauc's line is fitted where α is 30,000 to 200,000 per cm, and no gap is given where it ends well below the cells' lowest transitions. The index is at 633 nm, from ε∞ in a finite field, with that spectrum's dispersion.", "check_against_measurements": {"summary": "Against measurements on dense films and bulk glasses of oxides and oxynitrides, this method's mean error, and its root-mean-square error in a change, were: density 1% low and 5% (45 cases); Young's modulus 18% low and 21% (29 cases); index 1% high and 3% (34 cases); dielectric constant κ 3% low and 37% (76 cases); Tauc gap 13% low and 23% (31 cases, and 1 with no value). Over amorphous materials of all sorts, they were 1% high and 2% for 50 bond lengths, and 1% high and 13% for 53 coordination numbers. No formation energy or thermal conductivity was compared.", "properties": {"density": {"bar": "met", "least_change_taken_as_resolved": "12%"}, "Young's modulus": {"bar": "missed, with an error in a change of 21% (23% among films), against a bar of 11% and 64% for predicting no change", "least_change_taken_as_resolved": "26%"}, "refractive index": {"bar": "missed, with an error in a change of 4.1% among films, against a bar of 3.5% and 19% for predicting no change", "least_change_taken_as_resolved": "7%"}, "dielectric constant κ": {"bar": "missed, with an error in a change of 37% (45% among films), against a bar of 15% and 90% for predicting no change", "least_change_taken_as_resolved": "45%"}, "Tauc gap": {"bar": "missed, with an error in a change of 23%, against a bar of 9% and 39% for predicting no change", "least_change_taken_as_resolved": "26%"}, "mean bond length": {"bar": "missed, with an error in a change of 2.7% among films, against a bar of 2% and 22% for predicting no change", "least_change_taken_as_resolved": "4%"}, "mean coordination number": {"bar": "missed, with an error in a change of 13% (15% among films), against a bar of 10% and 69% for predicting no change", "least_change_taken_as_resolved": "17%"}}}, "caution": "Some of these results are doubtful; see the notes after them.", "atoms_in_the_cell": {"Al": 18, "B": 6, "Ca": 4, "O": 62, "Si": 11}, "density_g_per_cm3": 2.471, "mean_coordination": 4.256, "mean_bond_length_angstrom": 1.798, "formation_energy_ev_per_atom": -3.036, "static_dielectric_constant": 6.872, "refractive_index": 1.544, "tauc_gap_ev": 6.594, "electronic_dielectric_constant": 2.355, "hse06_gap_between_levels_at_gamma_ev": 6.081, "failures": ["It gave no elastic constants. They came out unstable, which this method's noise can cause."], "structure_from_the_learned_potential": {"cubic_cell_side_angstrom": 11.111, "positions_angstrom": {"Al": [[0.256, 7.93, 0.537], [10.608, 2.831, 5.815], [4.445, 9.781, 1.536], [9.068, 5.294, 2.799], [3.321, 0.583, 3.0], [2.244, 6.389, 9.733], [9.859, 3.15, 0.825], [0.947, 5.072, 1.186], [9.72, 3.132, 8.597], [0.638, 1.51, 10.354], [7.582, 7.583, 6.956], [6.316, 4.955, 7.395], [1.453, 1.836, 7.84], [1.314, 9.406, 3.11], [0.703, 6.702, 3.488], [5.392, 1.271, 5.277], [8.151, 0.584, 9.749], [2.013, 7.226, 6.192]], "B": [[6.041, 8.557, 0.701], [9.486, 7.008, 5.171], [1.659, 4.448, 6.148], [0.297, 5.612, 8.01], [7.359, 2.211, 0.795], [8.229, 5.888, 9.062]], "Ca": [[8.672, 10.125, 1.305], [3.339, 10.018, 6.033], [2.324, 3.481, 3.614], [8.47, 0.758, 6.452]], "O": [[1.672, 1.284, 3.099], [6.684, 4.438, 5.788], [0.708, 6.522, 8.884], [6.287, 9.48, 1.729], [0.685, 9.212, 10.592], [5.955, 6.799, 7.413], [9.606, 7.98, 0.574], [1.457, 10.242, 4.656], [2.897, 4.792, 9.821], [11.043, 10.468, 2.473], [3.954, 2.354, 2.706], [3.578, 7.192, 8.936], [10.46, 2.753, 10.28], [5.847, 0.269, 6.681], [10.077, 6.374, 4.027], [1.664, 7.599, 4.549], [8.546, 1.795, 8.561], [4.315, 0.414, 1.327], [6.923, 10.715, 9.011], [10.924, 2.327, 7.493], [1.176, 5.673, 6.803], [0.634, 7.989, 2.271], [10.327, 4.729, 1.551], [8.427, 7.005, 8.337], [1.77, 0.647, 6.584], [1.483, 5.342, 2.8], [10.515, 10.326, 6.244], [8.184, 6.943, 5.422], [1.654, 3.576, 0.644], [10.291, 9.122, 8.422], [6.202, 2.37, 1.487], [1.304, 6.505, 0.204], [10.422, 4.72, 8.107], [4.733, 4.312, 7.678], [4.71, 8.487, 0.391], [4.944, 9.225, 7.888], [8.062, 6.335, 1.891], [3.707, 7.626, 6.347], [2.96, 9.858, 2.536], [1.179, 0.738, 0.636], [0.543, 0.299, 9.06], [8.918, 3.066, 6.043], [1.388, 8.666, 7.028], [6.976, 1.941, 4.862], [8.361, 4.026, 3.701], [2.964, 4.79, 5.54], [7.639, 4.749, 8.533], [4.353, 0.179, 4.376], [4.256, 2.506, 5.718], [0.727, 3.896, 5.259], [2.223, 3.392, 7.167], [7.392, 9.313, 6.844], [7.057, 7.924, 0.045], [2.032, 2.274, 9.507], [10.754, 1.309, 4.977], [8.168, 3.263, 0.692], [10.323, 7.69, 6.042], [7.654, 0.963, 0.278], [4.083, 2.737, 11.1], [9.533, 10.694, 10.344], [10.362, 1.9, 1.933], [8.565, 5.861, 10.405]], "Si": [[4.527, 7.624, 7.744], [3.768, 3.738, 6.573], [10.911, 8.897, 6.963], [2.729, 3.406, 10.533], [6.273, 10.165, 7.671], [0.588, 0.139, 5.545], [7.671, 3.44, 5.025], [10.861, 10.067, 9.615], [0.465, 0.851, 2.075], [4.672, 2.019, 1.311], [8.326, 6.969, 0.447]]}}, "structure_relaxed_by_dft": {"cubic_cell_side_angstrom": 11.057, "positions_angstrom": {"Al": [[0.23, 7.899, 0.526], [10.567, 2.851, 5.78], [4.411, 9.707, 1.46], [9.0, 5.276, 2.768], [3.293, 0.55, 2.982], [2.208, 6.379, 9.704], [9.792, 3.157, 0.819], [0.96, 5.039, 1.201], [9.564, 3.187, 8.53], [0.59, 1.524, 10.323], [7.543, 7.535, 6.913], [6.345, 4.867, 7.411], [1.394, 1.822, 7.832], [1.321, 9.306, 3.131], [0.692, 6.653, 3.474], [5.357, 1.246, 5.258], [8.103, 0.591, 9.716], [2.037, 7.217, 6.147]], "B": [[5.976, 8.46, 0.576], [9.426, 6.963, 5.133], [1.682, 4.452, 6.168], [0.291, 5.641, 7.983], [7.323, 2.258, 0.811], [8.328, 5.802, 8.986]], "Ca": [[8.655, 10.137, 1.341], [3.359, 10.003, 6.06], [2.392, 3.484, 3.659], [8.492, 0.756, 6.418]], "O": [[1.657, 1.297, 3.09], [6.63, 4.403, 5.775], [0.673, 6.56, 8.864], [6.26, 9.396, 1.592], [0.696, 9.164, 10.521], [5.952, 6.712, 7.432], [9.521, 7.998, 0.535], [1.51, 10.215, 4.63], [2.84, 4.774, 9.77], [10.971, 10.406, 2.521], [3.937, 2.314, 2.704], [3.542, 7.136, 8.884], [10.363, 2.766, 10.217], [5.764, 0.25, 6.678], [10.02, 6.319, 4.0], [1.645, 7.608, 4.505], [8.47, 1.769, 8.496], [4.307, 0.397, 1.292], [6.864, 10.647, 9.031], [10.826, 2.349, 7.459], [1.206, 5.692, 6.798], [0.579, 7.934, 2.26], [10.285, 4.717, 1.568], [8.441, 6.904, 8.23], [1.752, 0.668, 6.562], [1.516, 5.312, 2.805], [10.467, 10.273, 6.168], [8.117, 6.92, 5.362], [1.63, 3.533, 0.655], [10.214, 9.098, 8.365], [6.171, 2.387, 1.516], [1.291, 6.476, 0.225], [10.371, 4.741, 8.057], [4.774, 4.201, 7.724], [4.63, 8.415, 0.298], [4.938, 9.148, 7.894], [8.017, 6.329, 1.852], [3.731, 7.592, 6.304], [2.94, 9.785, 2.484], [1.125, 0.71, 0.64], [0.518, 0.325, 9.003], [8.876, 3.083, 5.985], [1.392, 8.641, 6.988], [6.94, 1.906, 4.837], [8.257, 4.014, 3.643], [3.01, 4.796, 5.581], [7.772, 4.605, 8.467], [4.341, 0.15, 4.347], [4.221, 2.481, 5.699], [0.756, 3.913, 5.255], [2.213, 3.384, 7.175], [7.366, 9.268, 6.835], [6.953, 7.762, 10.974], [2.005, 2.251, 9.48], [10.699, 1.326, 4.939], [8.105, 3.331, 0.687], [10.265, 7.642, 6.007], [7.642, 1.012, 0.298], [4.075, 2.735, 11.04], [9.486, 10.66, 10.309], [10.255, 1.875, 1.917], [8.634, 5.817, 10.332]], "Si": [[4.523, 7.556, 7.72], [3.775, 3.702, 6.601], [10.856, 8.856, 6.917], [2.704, 3.384, 10.484], [6.244, 10.113, 7.671], [0.603, 0.155, 5.494], [7.613, 3.418, 4.982], [10.803, 10.028, 9.563], [0.436, 0.843, 2.092], [4.652, 2.003, 1.305], [8.28, 6.939, 0.396]]}}, "notes_on_the_results": {"known_limit": "Over the 6 cells of amorphous Al₄₆Si₂₉B₁₄Ca₁₁ oxide, 3 of the 32 B atoms have only two neighbours. The learned potential's fast quench often leaves such atoms, so boron's coordination here, and the properties that depend on it, needn't be a real glass's."}, "run_times": ["melt and quench on the learned potential PET-MAD-S 1.6 (with VASP's single points, to correct its pressure), 6 runs (96 to 101 atoms): 4,378 to 6,120 s each on 4 vCPUs (AMD EPYC, Intel Xeon).", "r²SCAN+rVV10 relaxation in VASP, 6 runs (96 to 101 atoms): 286 to 486 s each on 16 vCPUs (AMD EPYC, Intel Xeon).", "r²SCAN response to a field in VASP, 4 runs (96 to 101 atoms): 1,073 to 1,698 s each on 16 vCPUs (AMD EPYC).", "r²SCAN response to a field in VASP (again, by damped steps, as the Born charges had missed their sum rule), 2 runs (96 to 101 atoms): 1,973 to 2,256 s each on 16 vCPUs (AMD EPYC).", "r²SCAN+rVV10 force constants in VASP, 4 runs (96 to 101 atoms): 439 to 798 s each on 16 vCPUs (AMD EPYC).", "r²SCAN+rVV10 elastic constants in VASP, with no result: 1,570 s on 16 vCPUs (AMD EPYC).", "HSE06 levels in VASP, 4 runs (96 to 101 atoms): 103 to 265 s each on 16 vCPUs (AMD EPYC).", "r²SCAN optical spectrum in VASP, 4 runs (96 to 101 atoms): 411 to 645 s each on 16 vCPUs (AMD EPYC, Intel Xeon).", "r²SCAN+rVV10 elastic constants in VASP, 5 runs (96 to 101 atoms): 739 to 1,119 s each on 16 vCPUs (AMD EPYC, Intel Xeon)."]}